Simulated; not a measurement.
{"formula": "RbEu3F10", "space_group": "Fm-3m", "property": "lattice thermal conductivity", "of": {"temperature_K": 600}, "method": {"name": "the phonons' Boltzmann equation with three-phonon, four-phonon and isotope scattering but none by spins, and wave-like tunnelling between branches, on forces from r²SCAN", "program": "The DFT code, phono3py 4.13 and FourPhonon 1.3, with our own scripts for the force constants", "known_error": "In our tests near 300 K, some in PBEsol, crystals that were too anharmonic for this method or had imaginary modes came out at 0.3 to 4 times the measured value."}, "notes": ["The forces are those of the ferromagnetic state that was calculated, at 0 K. Heat that the spins carry is left out, and so is their scattering of phonons. That scattering would lower the lattice's part, above all where the spins are disordered. In our test at 300 K, MnF₂, MnO and MnTe, and NiO and Fe₂O₃ with a U, came out at 0.7 to 1.4 times their measured conductivities, but Cr₂O₃ at 3.4 times.", "An element's sites are numbered in the order in which the structure lists them.", "Wavevectors q are in the reciprocal axes of the conventional cell.", "The remaining notes are on the crystal's structure and ground state.", "r²SCAN puts Eu's filled 4f levels too high, which narrows the gap of a compound of divalent Eu or closes it, and its volume can be 5% too small. It also binds trivalent Eu too weakly, by about 0.6 eV for each Eu atom beyond its usual error, in our test against measurement.", "Beside the open 4f shell of trivalent Ce, Eu or Yb, the gap in r²SCAN usually opens at the 4f levels, and was 4 to 8 times too narrow in our tests on five oxides.", "r²SCAN can choose the wrong magnetic order, or give one to a crystal that really has none."], "caution": "Some of these results are doubtful; see the notes after them.", "values": {"conductivity_W_per_m_K": null}, "structure": {"cell": {"a": 11.85}, "sites": [["Rb", "8c", 0.25, 0.25, 0.25], ["Eu", "24e", 0.2601, 0, 0], ["F", "32f", 0.3886, 0.3886, 0.3886], ["F", "48h", 0, 0.1652, 0.1652]], "relaxed_in": "r²SCAN", "starting_structure": "a measured one from the Crystallography Open Database"}, "ground_state": {"method": "r²SCAN", "program": "dft", "energy_above_hull_meV_per_atom": 0, "magnetic_order": "ferromagnetic", "kind_of_order_is_decided_in_this_method": false}, "notes_on_the_results": {"notes": ["The conductivity isn't settled, since at 600 K the calculated widths of its phonons are on average 9.4% of their frequencies, and we trust this perturbation theory only up to 8%. The fitted force constants give no imaginary phonon.", "The solution itself came to 1.29 W/(m K), as a mean over directions. That and the figures below may be far off, and count as no values. In our tests, crystals that were too anharmonic mostly came out at 0.4 to 0.9 times their measured conductivities, but CuI at 4 times. The force constants were fitted to the forces in 28 randomly displaced supercells, with Born charges found by perturbation theory with PBEsol+U, on the crystal as relaxed in that, with a U of 8.8 eV on Eu.", "The heat capacity is 2.71 MJ/(m³ K). In displacements as large as classical thermal motion's, the cubic forces are 28% of the harmonic ones. The strongest bonds set that figure, which says little of a loosely held atom. Over all the modes, most of which carry little heat, the phonons' widths are on average 9.4% of their frequencies. Four-phonon collisions make 21% of the scattering of those that carry the heat.", "Half of the heat is carried by phonons below 46 cm⁻¹, and nine tenths below 130, in a spectrum that reaches 498 and whose widest gap runs from 391 to 453. Half is carried by free paths of over 14 nm, in modes that hold 0.53% of the heat capacity. Half is carried by phonons that are faster than 2.2 km/s, and half by those that live longer than 3.6 ps. These medians follow whichever modes still carry the heat, so more scattering can raise them.", "By frequency, in steps of 25 cm⁻¹ from zero, the shares of the heat are 23, 41, 17, 5, 3, 1, 1, 3 and 1%, with 4% above 225. By branch, counted from the lowest at each wavevector, the first 6 carry 27, 28, 3, 9, 1 and 11%, and the other 78 together 21%.", "These are the 8 modes with the largest shares of the heat on this mesh of 125 wavevectors, each with its number of equivalent wavevectors, its frequency, speed and lifetime, and their joint share: branch 2 at q = (1/5, 1/5, 1/5), ×8, 24 cm⁻¹, 2.3 km/s, 15 ps, 11.3%; branch 1 at q = (1/5, 1/5, 1/5), ×8, 24 cm⁻¹, 2.3 km/s, 15 ps, 11.3%; branch 6 at q = (1/5, 1/5, 1/5), ×8, 47 cm⁻¹, 4.4 km/s, 3.7 ps, 10.5%; branch 4 at q = (2/5, 0, 0), ×6, 52 cm⁻¹, 4.2 km/s, 3.4 ps, 6.2%; branch 1 at q = (2/5, 0, 0), ×6, 30 cm⁻¹, 2.5 km/s, 8.6 ps, 5.5%; branch 2 at q = (2/5, 0, 0), ×6, 30 cm⁻¹, 2.5 km/s, 8.6 ps, 5.5%; branch 1 at q = (2/5, 2/5, 0), ×12, 37 cm⁻¹, 2.0 km/s, 7.6 ps, 5.2%; branch 2 at q = (3/5, 1/5, 1/5), ×24, 46 cm⁻¹, 2.2 km/s, 3.2 ps, 4.7%. The modes nearest Γ also stand for the longer waves that the mesh misses, so their shares, and those of the lowest frequencies, depend on the mesh. The four-phonon rates are sampled at random, so the lifetime and share of a mode that is scattered mostly that way can be far off.", "It would be 18% higher without four-phonon scattering, the same with one isotope of each element, and the same by relaxation times. Tunnelling between modes gives 39% of it, or 0.50 W/(m K), which is left out of the shares of the heat above. Our own correction for the longest sound waves, which phono3py's mesh samples poorly, gives 14% of the conductivity. In grains of 100 nm, whose walls scatter every phonon, it is 1.17 W/(m K), or 91% as much. That includes 0.50 W/(m K) of tunnelling, which was calculated again with the walls' scattering added to the modes' widths. Of the heat in those grains, tunnelling aside, half is carried below 47 cm⁻¹ and nine tenths below 169, and the lowest three branches carry 54%. Tunnelling isn't calculated again for the mean values without four-phonon scattering and with one isotope of each element, but is held at 0.50 W/(m K).", "By the fitted force constants, the lowest optical mode at Γ is 38 cm⁻¹, with 65% of its kinetic energy on Eu and 35% on F (31% on F2); and the lowest mode of the waves that double the cell, at X, is 43 cm⁻¹, moving the atoms mostly across the wavevector, with 68% of its kinetic energy on Eu and 32% on F (28% on F2). Under 40 cm⁻¹ the fit can be off by tens of cm⁻¹, and can hide a weak instability. A mode can be low because its atoms are heavy, so these shares needn't show which atom is held most loosely.", "At 600 K its phonons are strongly damped. Heat then also shifts their frequencies, which is left out, and can change the value by a third or more.", "A separate calculation of its harmonic spectrum, by frozen waves, found no imaginary mode at its own wavevectors.", "The remaining notes are on the crystal's structure and ground state.", "Its Eu has a moment of about 6 μB, which marks it as trivalent, or nearly so. The real trivalent ion has no moment in its ground state, since its orbital moment, which is left out here, cancels its spin. r²SCAN also puts its one empty majority-spin 4f level at or just above the Fermi level, which closes any real gap or makes it far too narrow.", "The magnetic order is undecided, since the lowest states are too close to rank with confidence."]}, "run_times": {"this_property": ["Drawing of randomly displaced supercells: 2 s on 4 vCPUs (Intel Xeon).", "r²SCAN single point, 32 runs (spin-polarised): from 38 s (84 atoms, 4 k-points) to 5.8 min (140 atoms, 12 k-points) on 16 vCPUs (AMD EPYC), summing to 70 min.", "PBEsol+U single point, 3 runs (28 atoms, spin-polarised): from 12 s (3×3×3 k-mesh) to 26 s (5×5×5 k-mesh) on 4 vCPUs (AMD EPYC), summing to 55 s.", "PBEsol+U search for the lowest filling of the orbitals (28 atoms, 2×2×2 k-mesh, spin-polarised, light settings): 75 s on 4 vCPUs (AMD EPYC).", "PBEsol+U relaxation (28 atoms, 3×3×3 k-mesh, spin-polarised, 5 steps): 9 s on 16 vCPUs (AMD EPYC).", "PBEsol+U single point with band energies (28 atoms, 5×5×5 k-mesh, bands at 22 k-points, spin-polarised): 21 s on 16 vCPUs (AMD EPYC).", "PBEsol+U single point with band energies (28 atoms, 5×5×5 k-mesh, bands at 2 k-points, spin-polarised): 27 s on 4 vCPUs (AMD EPYC).", "PBEsol+U DFPT permittivity and Born charges with their ground state (28 atoms, 3×3×3 k-mesh, spin-polarised): 1.8 min on 16 vCPUs (AMD EPYC).", "phono3py and FourPhonon, phonon Boltzmann transport with three-phonon scattering and randomly sampled four-phonon processes, after a fit of force constants to given forces (28 atoms, 125 three-phonon q-points): 2.3 min on 16 vCPUs (AMD EPYC).", "Together these used 20 vCPU-hours."]}}